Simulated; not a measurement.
{"fragment": "TiCpCl2", "formula": "TiC5H5Cl2", "abbreviations": {"Cp": "cyclopentadienyl, C5H5"}, "face": "Ti₅Si₃(0001)", "about": "Part of a network of reactions for the thermal atomic layer deposition of Ti5Si3 on itself. The slab was cut from the crystal at rev-vdW-DF2's lattice (a = 7.444, c = 5.105 Å), and is 7.7 Å thick, with its lowest 53% of atoms held and Si and Ti outermost. In rev-vdW-DF2 it had the lowest surface energy of 13 endings of 3 low-index faces that aren't polar, each in its smallest cell, at chemical potentials midway between those of the film's equilibria with its two neighbouring solids. It's a magnet in rev-vdW-DF2, with up to 0.3 μB on an atom, and the learned potentials that proposed its structures take no spin. In rev-vdW-DF2's tests of this slab with Cl, CO and an adatom, a finer k-mesh than the energies' moved an energy of adsorption by up to 0.005 eV (0.2%), and more held layers by 0.08 eV (3.8%), where the percentages are of those energies' mean size. The moments lie in the slab's held underside, and the calculated crystal has none. They vary by a few μB a cell with the method and the k-mesh, at little cost in energy. r²SCAN+rVV10 would make the clean slab a stronger magnet, and 10 meV an atom lower than without spin, but that state isn't used.", "method": "Plane-wave PAW DFT. rev-vdW-DF2 made the structures and vibrations, from starts that learned potentials proposed, and r²SCAN+rVV10, optB88-vdW and RPBE are single points on those structures. optB88-vdW is close kin to rev-vdW-DF2, so their agreement shows little, and RPBE has no dispersion, so it binds large fragments too weakly. A star marks what is adsorbed. Each fragment is alone in its cell on a clean face, where a film that grows is crowded and rough. Energies are electronic, with no zero-point energy unless they say so. The slab is Ti54Si36, with its lowest 48 atoms held, in a cell of 1.44 nm² by 25 Å, with a dipole correction. Its k-mesh is 2×2 shifted for structures and 3×3 shifted for energies, which are extrapolated from a Gaussian smearing of 0.2 eV. Each energy had a search for lower electronic states. rev-vdW-DF2's also tested for a magnet, and the other methods have spin only where it found one. Free molecules and solids were relaxed in rev-vdW-DF2 too, in cells and meshes of their own, and each method has one cutoff for them and the slab. Atoms count as bonded within 1.22 times the sum of their covalent radii plus 0.1 Å, and hollows of different stacking aren't told apart. Wavenumbers are with the slab held still, so by the reduced mass the stretch of a bond to one of its atoms is too low, by up to about half where that atom is much the lighter.", "search": "The learned potential PET-MAD relaxed 112 starts, which were made by docking it at random sites. It then tried 96 changes to the lowest. Another learned potential relaxed 144 more starts. DFT relaxed 5 of the proposed structures.", "known_errors": ["Against 9 binding energies of H, O and small molecules on Ru, Rh and Ir, derived from measurements, the mean absolute error was 0.33 eV (29% of the mean size) in rev-vdW-DF2, 0.49 (43%) in r²SCAN+rVV10, 0.33 (29%) in optB88-vdW and 0.29 (25%) in RPBE. In rev-vdW-DF2, all of them were too strong. RPBE's error is mostly that of NH₃ and two alkanes, which it binds too weakly or not at all. In rev-vdW-DF2, 7 differences between them of over 0.2 eV (0.61 on average) were 25% off, and 100% had the right sign. So rev-vdW-DF2 missed our pass mark (0.2 eV and 25%, with differences under 50% off and 85% right in sign). Trends between faces are barely tested. No measured case had a halogen, a precursor or a large ligand, or was on Mo or a compound.", "In all 26 whole reactions that were checked against tabulated enthalpies (of metal halides, carbonyls and RuO₄), all four methods put the way from the gaseous precursor to the film too far uphill, by a mean 1.6 to 1.9 eV a molecule (47% to 57% of the mean size). Their spread doesn't show this error, and how it's shared among the steps is unknown.", "A random 75 early fragments were searched again, about three times as hard and from another seed. In rev-vdW-DF2 that found a state over 0.1 eV lower (3% of a mean formation energy) in 6 of them, by at most 0.8 eV. The larger ones among them had had about 50 to 65 starts on PET-MAD, where later ones have 112."], "first_starts_that_became_something_else_on_PET-MAD": {"TiCpCl* + Cl*": 15, "Ti(cyclo[CCHCHCHCH])Cl2* + H*": 2, "Ti(cyclo[CHCHCHCHCHCl])Cl*": 2, "TiH(cyclo[CCHCHCHCH])Cl2*": 1, "others": 1}, "formation_energy_eV": {"reaction": "Ti(solid) + 5 CH4(g) + 2 HCl(g) → TiCpCl2* + 8.5 H2(g)", "rev-vdW-DF2": -1.22, "r²SCAN+rVV10": -0.78, "optB88-vdW": -1.25, "RPBE": 1.52, "range": "2.77 eV, 232% of their mean size (0.47 eV without RPBE)", "signs": "differ, but only by RPBE's"}, "in_rev-vdW-DF2": {"bonded": "Ti to 3 Si and 4 Ti; C to 1 Ti (×3); C to 2 Ti (×2); Cl to 1 Ti (×2)", "bonds_to_the_slab_Å": {"Ti1–Ti(s)": [2.57, 3.01, 3.06, 3.1], "Ti1–Si(s)": [2.7, 2.71, 2.76], "C2–Ti(s)": [2.44], "C4–Ti(s)": [2.39], "C6–Ti(s)": [2.31, 2.54], "C8–Ti(s)": [2.26, 2.52], "C10–Ti(s)": [2.34], "Cl12–Ti(s)": [2.46], "Cl13–Ti(s)": [2.42]}, "own_bonds_Å": {"C2–C4": 1.41, "C4–C6": 1.44, "C6–C8": 1.44, "Ti1–C10": 2.54, "C2–C10": 1.43, "C8–C10": 1.46, "Ti1–Cl12": 2.46, "Ti1–Cl13": 2.51}, "bader_charge_e": -0.99, "bader_charges_e": {"Ti1": 1.25, "C2": -0.15, "C4": -0.12, "C6": -0.27, "C8": -0.29, "C10": -0.28, "Cl12": -0.68, "Cl13": -0.68}, "work_function_eV": {"clean": 4.54, "with_it": 4.32}, "d_band_centre_of_the_bonded_atoms_when_clean_eV": 0.99, "moment_of_the_cell_μB": {"clean": 2.07, "with_it": 3.25}, "largest_move_of_a_slab_atom_Å": 0.48, "wavenumbers_cm-1": "77 83 92 114 123 130 163 179 184 199 239 265 279 281 321 558 572 748 760 778 797 836 869 905 910 976 1013 1043 1066 1175 1278 1312 1363 1382 2823 2848 3040 3102 3148", "poses_and_their_eV_above_it_on_the_structures_mesh": [["Ti to 3 Si and 4 Ti; C to 1 Ti (×3); C to 2 Ti (×2); Cl to 1 Ti (×2)", 0.0], ["Ti to 2 Si and 3 Ti; C to 1 Ti (×2); C to 3 Ti; Cl to 1 Ti (×2)", 0.05], ["Ti to 3 Si and 4 Ti; C to 1 Ti (×3); C to 3 Ti; H to 1 Ti; Cl to 1 Ti (×2)", 0.33], ["Ti to 2 Si and 4 Ti; C to 1 Ti; H to 1 Ti; Cl to 1 Ti (×2)", 0.38], ["Ti to 3 Si and 4 Ti; C to 1 Si and 1 Ti; C to 1 Ti (×2); C to 3 Ti; Cl to 1 Ti (×2)", 0.41]], "structure_Å": "Ti1 0.00 0.00 1.30; C2 2.19 1.25 2.63; H3 1.33 1.74 3.09; C4 3.41 1.89 2.33; H5 3.62 2.95 2.48; C6 4.35 0.91 1.86; H7 5.45 1.01 1.94; C8 3.67 -0.37 1.83; H9 4.22 -1.33 1.95; C10 2.32 -0.14 2.32; H11 1.69 -0.95 2.70; Cl12 -1.74 1.31 2.43; Cl13 -0.46 -2.20 2.41; Ti(s) -0.07 0.08 -1.27; Ti(s) -2.17 1.84 0.07; Ti(s) 2.68 0.92 0.27; Ti(s) -0.56 -2.74 0.05; Si(s) -2.20 -0.79 -0.17; Si(s) 0.35 2.31 -0.06; Si(s) 1.68 -1.43 -0.28; Ti(s) 5.80 0.99 -0.22; Ti(s) 4.23 -1.75 -0.20"}, "doubts": ["Some of these results are doubtful; see the notes after them."], "notes_on_the_results": {"doubts": ["It has no spin in r²SCAN+rVV10, which would make the slab a stronger magnet. Its energy includes rev-vdW-DF2's change with spin less the clean slab's, of -0.05 eV.", "It had the program's warning on its electronic state: unconfirmed state.", "It has a ring that lies on the slab, and holds its Ti by only one carbon, so it's well on the way to splitting."]}, "run_times": ["a search for a fragment's poses with the learned potential PET-MAD (103 atoms): 712 s on 16 vCPUs (AMD EPYC).", "relaxations with a learned potential, and not DFT (103 atoms): 32 s on one shared H100.", "rev-vdW-DF2 relaxation of a slab, 6 runs (90 to 103 atoms): 360 to 1,018 s each on 16 vCPUs (AMD EPYC, Intel Xeon).", "rev-vdW-DF2 single point on a slab, with a search for lower electronic states, 4 runs (90 to 103 atoms): 38 to 9,352 s each on 16 vCPUs (AMD EPYC, Intel Xeon).", "r²SCAN+rVV10 single point on a slab, with a search for lower electronic states, 2 runs (90 to 103 atoms): 334 to 641 s each on 16 vCPUs (Intel Xeon).", "optB88-vdW single point on a slab, with a search for lower electronic states (90 atoms): 889 s on 16 vCPUs (AMD EPYC).", "RPBE single point on a slab, with a search for lower electronic states (90 atoms): 1,175 s on 16 vCPUs (AMD EPYC).", "rev-vdW-DF2 single point on a slab, with a search for lower electronic states, 2 runs (103 atoms): 1,146 to 1,398 s each on 32 vCPUs (AMD EPYC).", "rev-vdW-DF2 force constants of an adsorbate by finite differences in the DFT code, 3 runs (103 atoms): 1,321 to 2,754 s each on 16 vCPUs (AMD EPYC, Intel Xeon).", "optB88-vdW single point on a slab, with a search for lower electronic states (103 atoms): 568 s on 32 vCPUs (AMD EPYC).", "RPBE single point on a slab, with a search for lower electronic states (103 atoms): 725 s on 32 vCPUs (Intel Xeon)."]}